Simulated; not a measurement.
{"material": "amorphous SiO₂/largely crystalline HfO₂ with an oxide layer of 75% Dy and 25% Na", "family": "dipole layers between amorphous silica and largely crystalline hafnia", "design": {"dopant": "Na", "codopant": "Dy", "share": 75}, "added_cations_1e14_per_cm2": {"Dy": 5.44, "Na": 1.81}, "method": "Learned potentials made this structure. NEP89 quenched the two films, and PET-MAD relaxed them, and then, with every mass set to 25 u, melted the middle of the stack at 5000 K, held it at 3200 K for 4.5 ps, cooled it to 1400 K in 9 ps and then to 100 K, and relaxed it. r²SCAN in our DFT code at 500 eV (PAW, Γ point, dipole correction) then relaxed it for up to 12 steps, towards 0.12 eV/Å. Atoms tagged 0 stayed where the potentials put them, and those tagged 2 moved as one body. The undoped stacks' and crystalline oxides' values were calculated beforehand in our DFT code, with the same PAW files. A threshold shift is the vacuum step of a blank, which is the same stack with a layer of HfO₂, less this stack's. The learned potential is poor for open 4f shells, so it melted Y in place of Dy, and only the DFT relaxation tells the two apart. There Dy is trivalent, with its 4f electrons held in the core, so their levels are left out of the gap.", "check_against_measurements": "This method missed its check: for six elements, differences between mean shifts were 0.32 V off, where 0.25 was allowed and predicting no change gives 0.44. That supports a large change's direction, and not its size. The other quantities are unchecked. Measured with Dy alone, in other stacks: about −0.25 V from a 1 nm cap, of which an unknown share reached the interface (Van Elshocht et al., Journal of Vacuum Science and Technology B 27, 209, 2009). No measured shift was compared for Na.", "limits": "There is no silicon channel, gate metal or fixed charge, and the layer was put at the interface by hand. The potentials have no explicit long-range electrostatics. PET-MAD's energies favour large dipoles more than r²SCAN's do, so it probably exaggerates differences between layers. The slab's free faces can set its gap. The melt's height is fixed by an assumed volume for each oxide, which the added thickness mostly repeats.", "note": "This is one small glass. Its step scatters from glass to glass by 0.6 to 1.2 V, depending on the layer, so only the mean of many is a prediction. A state's shares are as our DFT code divides it among the atoms, and another division would give other shares.", "caution": "Some of these results are doubtful; see the notes after them.", "zero_of_the_shifts": "The blank only adds HfO₂ to HfO₂, which should shift nothing, yet its vacuum step lies 0.26 ± 0.05 V from that of the stack with no layer, for an unknown cause. So the zero of these shifts is unsure by about that much, and those from the blank were mostly more negative than the measured ones.", "threshold_shift_of_all_cells_V": {"mean": -0.84, "standard_error": 0.089, "cells": 127, "mean_from_the_stack_with_no_layer": -0.579}, "r2SCAN": {"vacuum_step_hafnia_less_silica_eV": -2.113, "slab_gap_eV": 3.3, "highest_filled_state_shares": {"O": 0.95, "Si": 0.03, "Hf": 0.0, "Dy": 0.02, "Na": 0.0}, "lowest_empty_state_shares": {"O": 0.39, "Si": 0.0, "Hf": 0.61, "Dy": 0.0, "Na": 0.0}, "threshold_shift_V": 0.273, "largest_force_left_eV_per_angstrom": 1.08, "dopants": {"Dy": {"effective_coordination_number": 4.92, "oxygen_bond_angstrom": 2.247, "share_of_its_oxygens_on_Si": 0.52, "share_of_its_oxygens_on_Hf": 0.6}, "Na": {"effective_coordination_number": 3.27, "oxygen_bond_angstrom": 2.315, "share_of_its_oxygens_on_Si": 1.0, "share_of_its_oxygens_on_Hf": 0.14}}, "Si_O_Si_bridges": 39, "oxygens_on_one_Si": 18, "O_O_bonds": 0}, "structure_from_the_learned_potentials": {"cell_angstrom": [10.5, 10.5, 29.0], "elements": "O Si O Si O O Si Si O Si O Si O O O O Si O O O O Si Si O O O Si O O O O O Si O O O O Si O O O O Si O O Si Si Si O O O Si O O Si O O O O O O Si Si O O O O O Si Si Si Si O Hf O O Hf O O O Hf Hf O O O Hf O Hf O Hf O O Hf O O O O Hf O O O O O Hf Hf O O Hf Hf O O Hf Hf O Hf O O Hf O O O O O O O O Hf O Hf O Hf O O O O O O Hf O O O Hf Hf Hf O Dy O Dy Dy O O Dy Dy Dy Na O O O O O O Na", "tags": "001110000111110001010111100110010101011101101011111100110110000000000011112222222112121111212222121111112121222222222121111222211122121211112111111111111111111111", "positions_angstrom": [[10.264, 2.8, 5.462], [2.263, 7.018, 7.006], [5.463, 5.197, 12.533], [8.143, 10.409, 14.233], [8.868, 5.578, 13.209], [3.798, 2.827, 8.251], [10.419, 5.594, 7.501], [8.931, 3.667, 5.97], [3.517, 6.931, 6.003], [9.024, 6.781, 16.692], [4.459, 0.999, 10.051], [4.678, 2.569, 9.659], [0.242, 4.684, 11.85], [4.154, 8.904, 9.894], [2.628, 7.058, 8.586], [5.298, 7.05, 7.827], [6.586, 6.3, 8.419], [7.389, 9.36, 13.236], [7.691, 7.498, 8.484], [9.119, 6.608, 10.7], [1.378, 5.684, 6.823], [0.576, 10.236, 12.884], [6.104, 9.257, 12.248], [8.942, 2.305, 9.789], [0.514, 0.013, 11.258], [4.754, 1.205, 6.309], [3.985, 2.627, 6.646], [6.285, 2.898, 9.435], [2.039, 3.012, 18.816], [5.816, 10.239, 8.28], [1.142, 0.468, 6.092], [10.144, 6.619, 15.577], [9.658, 3.0, 8.532], [4.875, 10.045, 12.873], [2.437, 2.69, 6.098], [4.812, 2.144, 14.762], [10.167, 6.987, 8.278], [9.228, 5.273, 11.656], [4.107, 3.343, 10.944], [6.448, 9.817, 10.763], [7.506, 3.908, 5.184], [1.642, 8.334, 10.504], [5.217, 10.115, 9.771], [3.308, 9.922, 7.402], [9.68, 0.028, 13.684], [5.055, 7.336, 6.239], [0.582, 9.483, 10.003], [9.08, 7.504, 9.368], [6.105, 5.957, 9.955], [8.096, 4.334, 10.952], [9.552, 8.972, 9.8], [5.302, 6.282, 11.36], [1.452, 8.335, 6.498], [1.031, 9.946, 8.498], [3.054, 7.745, 9.989], [1.756, 0.579, 13.564], [5.306, 8.948, 6.016], [3.702, 6.568, 10.931], [7.723, 3.55, 16.485], [5.923, 6.235, 5.374], [10.247, 4.506, 8.684], [1.723, 9.815, 7.076], [6.281, 4.722, 5.945], [6.855, 5.044, 7.434], [4.933, 3.802, 6.017], [8.547, 2.899, 7.353], [9.44, 5.187, 6.28], [0.447, 2.175, 7.946], [0.943, 2.064, 6.377], [4.836, 10.209, 6.974], [4.575, 2.194, 16.378], [7.561, 2.867, 10.504], [9.164, 5.601, 17.881], [1.229, 8.012, 14.937], [0.589, 6.536, 23.753], [0.584, 8.978, 23.814], [9.339, 2.59, 23.391], [2.335, 6.585, 21.794], [4.085, 6.535, 23.751], [2.336, 1.338, 21.81], [2.335, 7.831, 23.383], [3.991, 3.96, 18.608], [7.739, 1.43, 14.505], [9.336, 9.31, 22.001], [4.232, 2.527, 19.978], [5.838, 2.59, 23.392], [4.094, 0.04, 20.044], [5.876, 1.252, 19.612], [0.599, 9.407, 16.164], [2.326, 6.847, 19.573], [5.833, 6.589, 21.793], [0.122, 3.446, 15.753], [0.588, 5.173, 22.276], [2.336, 4.056, 21.994], [7.587, 8.978, 23.816], [0.587, 3.735, 23.81], [7.61, 0.187, 20.23], [9.336, 7.834, 23.384], [5.724, 5.203, 18.264], [4.191, 7.904, 19.618], [9.534, 3.002, 18.484], [5.984, 10.249, 18.221], [7.684, 5.457, 20.132], [7.558, 4.091, 18.286], [4.086, 10.424, 22.292], [0.522, 0.503, 20.149], [9.339, 6.586, 21.797], [2.433, 1.354, 19.762], [7.588, 10.426, 22.294], [5.838, 4.06, 21.997], [7.588, 1.293, 23.769], [2.337, 2.588, 23.392], [0.586, 10.425, 22.293], [9.34, 4.056, 21.992], [7.59, 5.172, 22.273], [0.59, 1.291, 23.769], [4.084, 8.976, 23.812], [9.158, 1.406, 19.693], [4.088, 1.29, 23.768], [2.444, 8.01, 17.792], [3.987, 5.4, 20.186], [7.367, 2.629, 19.656], [5.234, 8.111, 17.078], [5.838, 9.314, 22.004], [7.59, 3.735, 23.807], [5.837, 1.342, 21.81], [5.836, 7.832, 23.383], [3.159, 8.496, 15.174], [9.351, 6.82, 19.667], [7.354, 7.832, 19.207], [4.086, 5.172, 22.275], [2.335, 9.311, 22.001], [3.64, 3.527, 16.624], [9.337, 1.337, 21.811], [9.341, 8.036, 17.734], [7.585, 6.538, 23.747], [2.207, 0.029, 18.281], [0.465, 9.506, 18.096], [0.517, 5.541, 19.969], [9.413, 0.339, 17.998], [4.086, 3.733, 23.808], [7.148, 8.821, 17.331], [4.005, 9.467, 18.131], [5.8, 6.658, 19.71], [0.542, 8.074, 19.66], [0.67, 4.25, 17.727], [5.536, 2.463, 17.751], [5.408, 3.061, 12.79], [9.047, 1.954, 16.148], [2.603, 5.516, 18.032], [7.512, 6.999, 16.25], [3.634, 6.638, 16.318], [3.596, 0.05, 14.455], [0.247, 4.882, 14.124], [7.224, 6.842, 13.881], [7.984, 9.738, 15.746], [2.02, 6.084, 14.931], [0.829, 8.63, 13.155], [5.881, 7.643, 12.082], [4.033, 0.651, 16.629], [6.989, 2.133, 11.795], [2.144, 4.554, 10.617]]}, "structure_after_r2SCAN": {"cell_angstrom": [10.5, 10.5, 29.0], "elements": "O Si O Si O O Si Si O Si O Si O O O O Si O O O O Si Si O O O Si O O O O O Si O O O O Si O O O O Si O O Si Si Si O O O Si O O Si O O O O O O Si Si O O O O O Si Si Si Si O Hf O O Hf O O O Hf Hf O O O Hf O Hf O Hf O O Hf O O O O Hf O O O O O Hf Hf O O Hf Hf O O Hf Hf O Hf O O Hf O O O O O O O O Hf O Hf O Hf O O O O O O Hf O O O Hf Hf Hf O Dy O Dy Dy O O Dy Dy Dy Na O O O O O O Na", "tags": "001110000111110001010111100110010101011101101011111100110110000000000011112222222112121111212222121111112121222222222121111222211122121211112111111111111111111111", "positions_angstrom": [[10.264, 2.8, 5.462], [2.263, 7.018, 7.006], [5.473, 5.339, 12.559], [7.95, 10.837, 13.884], [8.736, 5.724, 13.086], [3.798, 2.827, 8.251], [10.419, 5.594, 7.501], [8.931, 3.667, 5.97], [3.517, 6.931, 6.003], [8.651, 7.276, 16.287], [4.394, 1.036, 10.0], [4.713, 2.594, 9.637], [0.104, 4.696, 11.808], [4.069, 8.953, 9.872], [2.628, 7.058, 8.586], [5.298, 7.05, 7.827], [6.586, 6.3, 8.419], [7.42, 9.573, 13.013], [7.691, 7.498, 8.484], [8.936, 6.396, 10.538], [1.378, 5.684, 6.823], [0.446, 10.618, 12.76], [6.066, 9.328, 12.176], [8.972, 2.36, 9.816], [0.424, 0.162, 11.123], [4.754, 1.205, 6.309], [3.985, 2.627, 6.646], [6.313, 2.911, 9.272], [1.562, 3.409, 18.259], [5.816, 10.239, 8.28], [1.142, 0.468, 6.092], [9.988, 7.034, 15.446], [9.658, 3.0, 8.532], [4.842, 10.038, 12.907], [2.437, 2.69, 6.098], [4.642, 2.519, 14.488], [10.167, 6.987, 8.278], [9.064, 5.2, 11.612], [4.277, 3.415, 10.936], [6.364, 9.824, 10.687], [7.506, 3.908, 5.184], [1.606, 8.364, 10.544], [5.138, 10.15, 9.73], [3.308, 9.922, 7.402], [9.529, 0.507, 13.472], [5.055, 7.336, 6.239], [0.554, 9.502, 9.994], [9.061, 7.465, 9.352], [6.094, 5.964, 9.958], [7.903, 4.126, 11.196], [9.556, 8.886, 9.891], [5.272, 6.347, 11.33], [1.452, 8.335, 6.498], [1.031, 9.946, 8.498], [3.006, 7.769, 9.986], [1.61, 1.089, 13.302], [5.306, 8.948, 6.016], [3.675, 6.613, 10.937], [7.222, 3.998, 16.006], [5.923, 6.235, 5.374], [10.247, 4.506, 8.684], [1.723, 9.815, 7.076], [6.281, 4.722, 5.945], [6.855, 5.044, 7.434], [4.933, 3.802, 6.017], [8.547, 2.899, 7.353], [9.44, 5.187, 6.28], [0.447, 2.175, 7.946], [0.943, 2.064, 6.377], [4.836, 10.209, 6.974], [4.184, 2.78, 16.009], [7.509, 2.751, 10.394], [8.59, 6.077, 17.447], [1.134, 8.562, 15.077], [0.034, 7.045, 23.279], [0.029, 9.487, 23.34], [8.784, 3.099, 22.917], [1.78, 7.094, 21.32], [3.53, 7.044, 23.277], [1.781, 1.847, 21.336], [1.78, 8.34, 22.909], [3.449, 4.433, 18.242], [7.492, 1.908, 13.968], [8.78, 9.819, 21.527], [3.688, 2.98, 19.566], [5.283, 3.099, 22.918], [3.597, 0.499, 19.538], [5.324, 1.692, 19.133], [0.103, 10.004, 15.924], [1.78, 7.324, 19.137], [5.278, 7.098, 21.319], [-0.259, 3.932, 15.44], [0.033, 5.682, 21.802], [1.781, 4.565, 21.52], [7.032, 9.487, 23.342], [0.031, 4.244, 23.336], [7.027, 0.669, 19.765], [8.781, 8.343, 22.91], [5.171, 5.692, 17.746], [3.556, 8.407, 19.178], [8.986, 3.464, 18.019], [5.44, 10.708, 17.669], [7.11, 5.945, 19.635], [6.979, 4.542, 17.816], [3.531, 10.933, 21.818], [-0.033, 1.002, 19.646], [8.784, 7.095, 21.323], [1.941, 1.787, 19.276], [7.032, 10.935, 21.82], [5.283, 4.569, 21.523], [7.032, 1.802, 23.295], [1.782, 3.097, 22.918], [0.031, 10.934, 21.819], [8.785, 4.565, 21.518], [7.034, 5.681, 21.799], [0.034, 1.8, 23.295], [3.529, 9.485, 23.338], [8.562, 1.929, 19.264], [3.532, 1.799, 23.294], [1.862, 8.324, 17.302], [3.505, 5.892, 19.718], [6.827, 3.122, 19.247], [4.963, 8.338, 17.09], [5.282, 9.823, 21.53], [7.035, 4.244, 23.333], [5.282, 1.851, 21.336], [5.28, 8.341, 22.909], [3.107, 9.214, 15.415], [8.775, 7.285, 19.247], [6.961, 8.4, 18.915], [3.531, 5.681, 21.801], [1.78, 9.82, 21.527], [3.399, 4.225, 16.128], [8.782, 1.846, 21.337], [8.885, 8.516, 17.365], [7.029, 7.046, 23.273], [1.686, 0.35, 17.915], [-0.149, 10.032, 17.849], [-0.015, 5.979, 19.536], [8.711, 0.756, 17.65], [3.53, 4.242, 23.334], [6.826, 9.378, 16.996], [3.456, 9.868, 17.529], [5.261, 7.267, 19.111], [0.014, 8.538, 19.313], [0.128, 4.783, 17.402], [5.113, 2.998, 17.396], [5.847, 3.254, 12.757], [8.65, 2.445, 15.76], [2.1, 5.926, 17.633], [7.191, 7.605, 15.754], [3.484, 6.817, 16.057], [3.46, 0.557, 14.147], [0.22, 5.377, 13.91], [6.962, 6.7, 13.737], [7.607, 10.368, 15.442], [1.93, 6.679, 14.654], [0.785, 9.077, 13.249], [5.86, 7.721, 12.028], [3.439, 1.355, 16.353], [6.822, 1.822, 11.477], [2.188, 4.388, 10.686]]}, "notes_on_the_results": {"known_limit": "Where our DFT code holds a lanthanide's 4f shell in the core, it uses pslibrary's PAW files with an added f projector. That projector was set by agreement with VASP, so a repeat in VASP isn't wholly independent. "}, "run_times": ["melt and quench of 2 cells with the learned potential PET-MAD, 64 runs (162 atoms): 2,286 to 7,151 s each on 4 vCPUs (AMD EPYC, Intel Xeon).", "r²SCAN relaxation in our DFT code, 127 runs (162 atoms): 120 to 1,140 s each on 16 vCPUs (AMD EPYC, Intel Xeon).", "HSE06 single point in our DFT code, 4 runs (162 atoms): 818 to 1,476 s each on 16 vCPUs (Intel Xeon)."]}